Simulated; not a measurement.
{"formula": "YAl3(BO3)4", "space_group": "R32", "property": "relaxed structure and ground state", "method": {"name": "HSEsol", "program": "dft", "in_general": "The crystal is relaxed with density functional theory in a plane-wave PAW code, using HSEsol, a hybrid of PBEsol with a quarter of exact exchange at short range, with spin. DFT starts from a learned potential's guess (PET-MAD or PET-OMat) where that lies near the starting structure, and from the starting structure too where the guess goes far. A few collinear magnetic orders are tried wherever a moment survives, and the relaxation keeps the starting symmetry unless such an order lowers it. All this is at 0 K, for perfectly ordered crystals, without zero-point energy, spin–orbit coupling, a Hubbard U or long-range dispersion forces. Here r²SCAN relaxes each crystal first and searches its magnetic orders. HSEsol then relaxes it again on a coarser k-mesh, and its energy is corrected to the usual mesh by the change that r²SCAN shows between the two. In HSE06, where we tested it, that leaves an error of about 2 meV per atom in an insulator, and up to 20 in a metal. Where both functionals give a crystal no moments and a gap of over 0.15 eV, and r²SCAN shows that the coarser mesh displaces its structure, that is corrected in the same way.", "caveats": ["HSEsol keeps HSE06's screening length, which HSE06's authors chose partly by its agreement with 13 solids' measured band gaps, and this crystal may have been among them."]}, "structure": {"cell": {"a": 9.231, "c": 7.163}, "sites": [["Y", "3a", 0, 0, 0], ["Al", "9d", 0.4441, 0, 0], ["B", "3b", 0, 0, 0.5], ["B", "9e", 0.557, 0, 0.5], ["O", "9e", 0.1489, 0, 0.5], ["O", "9e", 0.4086, 0, 0.5], ["O", "18f", 0.0333, 0.8165, 0.1874]], "relaxed_in": "HSEsol", "starting_structure": "a calculated one from the Materials Project", "before_relaxation": {"space_group": "R32", "cell": {"a": 9.365, "c": 7.312}, "sites": [["Y", "3a", 0, 0, 0], ["Al", "9d", 0.4448, 0, 0], ["B", "3b", 0, 0, 0.5], ["B", "9e", 0.5565, 0, 0.5], ["O", "9e", 0.1486, 0, 0.5], ["O", "9e", 0.4082, 0, 0.5], ["O", "18f", 0.0324, 0.8159, 0.1882]]}}, "values": {"volume_Å3_per_atom": 8.81, "density_g_per_cm3": 3.82, "formation_energy_eV_per_atom": -3.046, "band_gap_eV": 7.36, "least_direct_gap_eV": 7.41, "magnetic_order": "none"}, "notes_on_the_results": {"notes": ["Relaxed YAl₃(BO₃)₄: space group R32, 20 atoms in the primitive cell, 8.81 Å³ per atom, 3.82 g/cm³", "Neighbours: Y has 6 O at 2.30 Å [distorted YO₆ trigonal prism; 6 more O at 3.04 Å]. Al has 6 O (2 at 1.85, 2 at 1.90 and 2 at 1.91 Å) [AlO₆ octahedron, angles 78 to 98°]. B1 and B2 have 3 O at 1.36 to 1.37 Å. O1 and O2 have 1 B at 1.37 Å and 2 Al at 1.90 to 1.91 Å. O3 has 1 B at 1.36 Å, 1 Al at 1.85 Å (B–O–Al 134°) and 1 Y at 2.30 Å. The shortest Al–Al distance is 2.97 Å and Y–Al 3.62 Å.", "Formation energy: −3.046 eV per atom, from hcp Y (space group P6_3/mmc, ferromagnetic in the lowest state that our search found in HSEsol, unlike the real metal), fcc Al (space group Fm-3m), α-rhombohedral B (space group R-3m) and O₂ molecules.", "Magnetism: no moments.", "r²SCAN had relaxed the crystal to 8.99 Å³ per atom.", "Band gap (HSEsol): 7.36 eV, indirect, from the zone-boundary point k = (0.5, 0.5, 0) to a point near k = (0.03, 0, 0.57). The least direct gap is 7.41 eV, at a point near k = (0.19, 0.05, 0.57). On this structure r²SCAN's gap is 6.19 eV, from the zone-boundary point k = (0, 1, 0.5) to a point near k = (0.03, 0, 0.57), and its least direct gap is 6.25 eV. Here k is in the reciprocal axes of the conventional cell."]}, "run_times": {"this_calculation": ["r²SCAN single point, 4 runs (20 atoms): from 5 s (3×3×3 k-mesh) to 12 s (208 k-points) on 4 vCPUs (AMD EPYC), summing to 39 s.", "r²SCAN relaxation (20 atoms, 4×4×4 k-mesh, 6 steps): 11 s on 4 vCPUs (AMD EPYC).", "HSEsol relaxation (20 atoms, 3×3×3 k-mesh, 6 steps): 67 s on 16 vCPUs (AMD EPYC).", "r²SCAN single point with band energies (20 atoms, 4×4×4 k-mesh, bands at 64 k-points): 8 s on 16 vCPUs (Intel Xeon).", "r²SCAN single point with band energies, 2 runs (20 atoms, 4×4×4 k-mesh): 8 s (bands at 12 k-points) and 13 s (bands at 46 k-points) on 4 vCPUs (AMD EPYC).", "HSEsol single point with band energies (20 atoms, 28 k-points, bands at 4 k-points): 32 s on 16 vCPUs (AMD EPYC).", "Together these used 33 vCPU-minutes."]}}